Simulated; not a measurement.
{"formula": "Nb2CS2", "space_group": "R-3m", "property": "orbital make-up of the electronic states", "method": {"name": "r²SCAN+rVV10, with Löwdin's projections of the states", "program": "our DFT code", "known_error": "In our tests on 61 crystals, our DFT code and VASP agreed within 0.05 eV on a centre and 1 point on a share nine times in ten, but another choice of orbitals often changes a share by 10 to 60% of itself, and typically moves a centre by 0.1 eV, or by 0.3 for an early metal's d and 0.7 for a metal's p."}, "notes": ["Our DFT code projects the states on free atoms' orbitals, made orthogonal by Löwdin's method, and our own script averages over energy, so counts and shares are approximate.", "A shell's centre is the mean energy of the middle 80% of its filled states, over all its element's atoms, and its marks are the means around their 10% and 90% points. Its count includes its share of the bonds, so a formally empty shell has one too.", "Energies are from the Fermi level, and states are counted down to −17 eV. A shell may have gaps between its marks, so its centre is a mean and needn't be a level. Weight in a distant band can pull a mark far out, and the centre too.", "Densities of states are of both spins, and are converged to about 5%, except beside narrow peaks and in dips. Those at the Fermi level are averaged over about 0.1 eV, so beside a steep edge they take in its tail.", "The rest of the states lies in shells that aren't named, such as most elements' outer s, or in no orbital, as between the atoms. Most metals' empty p shells aren't projected on, so their neighbours' counts and shares take in part of that weight."], "caution": "The crystal's structure or ground state is in some doubt; see the notes after the results.", "values": {"filled_shells": {"Nb 4d": {"electrons_per_atom": 3.9, "centre_eV": null, "lower_mark_eV": null, "upper_mark_eV": -1.2}, "C 2p": {"electrons_per_atom": 3.2, "centre_eV": -4.59, "lower_mark_eV": -6.1, "upper_mark_eV": -2.1}, "S 3p": {"electrons_per_atom": 4.4, "centre_eV": -3.41, "lower_mark_eV": -5.5, "upper_mark_eV": -1.5}}, "states_at_the_fermi_level_per_eV_per_atom": 0.31, "mean_states_per_eV_per_atom_in_ranges_from_the_fermi_level": {"−1.5 to 0 eV": 0.29, "−0.3 to 0 eV": 0.21, "0 to 0.3 eV": 0.36, "0 to 1.5 eV": 0.32}, "shares_at_the_fermi_level_percent": {"Nb 4d": 53, "S 3p": 35, "C 2p": 9, "the rest": 3}, "states_at_the_fermi_level_per_eV_per_atom_of_its_element": {"Nb 4d": 0.42, "C 2p": 0.14, "S 3p": 0.28}}, "structure": {"cell": {"a": 3.282, "c": 25.773}, "sites": [["Nb", "6c", 0, 0, 0.3795], ["C", "3a", 0, 0, 0], ["S", "6c", 0, 0, 0.2244]], "relaxed_in": "r²SCAN+rVV10", "starting_structure": "a calculated one from the Alexandria database"}, "ground_state": {"method": "r²SCAN+rVV10", "program": "our DFT code", "energy_above_hull_meV_per_atom": 37, "magnetic_order": "none"}, "notes_on_the_results": {"notes": ["Part of Nb 4d lies far down, among the s bands, which pull its lower mark down to −9.9 eV, and can pull its centre too, which comes out at −4.16 eV, so neither is given as a value.", "Within 1.5 eV of the Fermi level the density of states, per eV and atom and averaged over about 0.1 eV, is highest (0.69) at the upper end of that range. Within 1.5 eV of the Fermi level it is lowest (0.18) at −0.25 eV.", "The remaining notes are on the crystal's structure and ground state.", "The crystal's relaxation moved far from the starting structure.", "The crystal's relaxation began in space group C2/m with 5 atoms in the primitive cell, and ended within 0.03 Å of the higher symmetry of space group R-3m."]}, "run_times": {"this_property": ["Our DFT code, r²SCAN+rVV10 single point with density of states (5 atoms, 13×13×13 k-mesh, 24×24×24 k-mesh for the density of states): 36 s on 16 vCPUs (AMD EPYC)."]}}